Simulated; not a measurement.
{"formula": "CsCl", "space_group": "Pm-3m", "property": "the elastic constants, and the bulk, shear and Young's moduli", "method": {"name": "small strains, starting from the crystal as relaxed in revPBE+D3", "program": "our DFT code", "run_in": "revPBE+D3", "as_run": ["Our DFT code strained the relaxed crystal, in revPBE+D3."], "in_general": "The cell is strained slightly along each independent direction, its atoms are relaxed, and the elastic constants are read from the stresses, in the ground state's own method and magnetic order. The moduli are Hill's means for a dense polycrystal at 0 K. They say how a perfect crystal gives at first, and nothing of when it yields or breaks. Our DFT code, VASP or ABINIT gives the forces and stresses, and our own scripts fit the constants to them. Outside our DFT code they also relax the atoms, and they correct VASP's stress for its cutoff."}, "notes": ["Our DFT code strained the relaxed crystal, in revPBE+D3."], "structure": {"cell": {"a": 4.197}, "sites": [["Cs", "1a", 0, 0, 0], ["Cl", "1b", 0.5, 0.5, 0.5]], "relaxed_in": "revPBE+D3", "starting_structure": "a measured one from the Crystallography Open Database"}, "values": {"bulk_modulus_in_GPa": 14, "shear_modulus_in_GPa": 8, "Young's_modulus_in_GPa": 21}, "notes_on_the_results": {"notes": ["Elastic constants in GPa (atoms relaxed under strains of about 1%): C₁₁ = 31.3, C₁₂ = 5.0, C₄₄ = 5.9.", "A polycrystal, by Hill's mean: bulk modulus 13.8 GPa, shear modulus 8.2 GPa, Young's modulus 20.5 GPa, Poisson's ratio 0.25."]}, "run_times": {"this_calculation": ["Our DFT code, revPBE+D3 relaxation in a fixed cell for the elastic constants, 2 runs (2 atoms, 256 k-points, 1 step): 2 s each on 4 vCPUs (Intel Xeon)."]}}